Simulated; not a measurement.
{"formula": "AgMg2GaS4", "space_group": "I-42m", "property": "point defect", "of": {"defect": "S vacancy"}, "method": {"name": "DD-RSH-CAM supercell at one k-point, with the atoms held where r²SCAN left them after a search in PBEsol, and corrected for its size", "program": "VASP 6.6.1, with our DFT code for the band gap and the permittivities, and pydefect 0.10.1 for the correction", "known_error": "Seven anion vacancies' levels were 0.2 eV from measured ones on average."}, "notes": ["Only the nearest neighbours are listed, so longer bonds may be left out.", "The remaining notes are on the crystal's structure and ground state.", "r²SCAN puts Cu's and Ag's filled d levels too high, so such a compound's gap is typically 0.6 to 1.1 eV too narrow, and can close."], "structure": {"cell": {"a": 5.737, "c": 10.749}, "sites": [["Ag", "2a", 0, 0, 0], ["Mg", "4d", 0, 0.5, 0.25], ["Ga", "2b", 0, 0, 0.5], ["S", "8i", 0.2285, 0.2285, 0.3763]], "relaxed_in": "r²SCAN", "starting_structure": "a calculated one from the Alexandria database"}, "values": {"host_band_gap_eV": 4.11, "stable_charges": [2, 0, -1], "transition_levels": [{"charges": "+2/0", "above_valence_band_eV": 1.94, "below_conduction_band_eV": 2.17}, {"charges": "0/-1", "above_valence_band_eV": 3.75, "below_conduction_band_eV": 0.36}]}, "ground_state": {"method": "r²SCAN", "program": "our DFT code", "energy_above_hull_meV_per_atom": 12, "magnetic_order": "none"}, "notes_on_the_results": {"notes": ["Charges from +2 to −4 were calculated, in a supercell of 48 atoms whose images lie 10.5 Å apart. There, at one mean-value k-point, away from Γ, VASP relaxed 21 defect structures with PBEsol, and then, with r²SCAN, the best at each charge that the defect held. A relaxation stops, often at its first step in the second functional, once it is predicted to gain under 4 meV more in the first or 8 meV in the second, and that gain is counted. One that runs out of steps may have up to 50 meV left. The size correction (after Kumagai and Oba) uses a static permittivity of 7.3.", "VASP then ran DD-RSH-CAM on six of the defect's structures and on the perfect cell, with the atoms held. Those are the states that were stable in r²SCAN or might become so, and the hybrid hasn't tested any other charge. The valence-band top is the perfect cell's highest level, moved by r²SCAN's step from its k-point to the true top, and the gap of 4.1 eV is DD-RSH-CAM's by our DFT code. DD-RSH-CAM's share of exact exchange falls from 100% at short range to 21% at long range, which is the inverse of the crystal's electronic permittivity, and is half way between at 0.4 Å.", "As the Fermi level rises through the gap, the defect's charge goes from +2 to 0, then −1. (+2/0) lies 1.94 eV above the valence-band top and 2.17 eV below the conduction-band bottom. It takes more than one electron at once (negative U), and there the charge +1 lies 0.46 eV higher. (0/−1) lies 3.75 eV above the valence-band top and 0.36 eV below the conduction-band bottom.", "Counting from the valence-band top, the study from r²SCAN's energies, in HSE06's gap of 3.3 eV, has (+2/0) at 1.22 eV; (0/−1) at 3.06 eV. That puts (+2/0) 2.04 eV and (0/−1) 0.21 eV below HSE06's conduction-band bottom.", "At a charge of +2, its nearest Ga (at first 2.28 Å away) moves about 0.65 Å outwards, its 2 nearest Mg (at first 2.45 Å away) move about 0.75 Å outwards, and its nearest Ag (at first 2.57 Å away) moves about 0.55 Å outwards. At a charge of 0, one Ag atom nearby moves 1.2 Å towards the site, and then has 1 Ga at 2.60 Å, 2 S at 2.81 Å and 2 Mg at 3.06 to 3.09 Å. At a charge of −1, with one unpaired electron and 51% of the atoms' spin on one Ga and one Ag, one Ag atom nearby moves 1.3 Å towards the site, and then has 1 Ga at 2.62 Å, 2 Mg at 2.83 Å and 2 S at 2.93 Å."]}, "run_times": {"this_property": ["Our DFT code, r²SCAN DFPT permittivity and Born charges with their ground state (8 atoms, 5×5×5 k-mesh, further k-points of its own for the field's response): 34 s on 4 vCPUs (Intel Xeon 6975P-C).", "Our DFT code, RPA@r²SCAN dielectric matrix at one q-point with its ground state (8 atoms, 4 k-points, 738 empty bands, 150 eV screening cutoff): 12 s on 16 vCPUs (Intel Xeon).", "Our DFT code, DD-RSH-CAM single point (8 atoms, 75 k-points): 21 s on 16 vCPUs (AMD EPYC).", "Our DFT code, DD-RSH-CAM's screened stand-in single point with band energies (8 atoms, 75 k-points, bands at 1 k-point): 39 s on 16 vCPUs (AMD EPYC).", "Our DFT code, r²SCAN single point (8 atoms, 75 k-points): 8 s on 4 vCPUs (Intel Xeon Platinum 8488C).", "Our DFT code, HSE06 single point with band energies (8 atoms, 75 k-points, bands at 1 k-point): 30 s on 16 vCPUs (AMD EPYC).", "Our DFT code, r²SCAN single point with band energies (8 atoms, 5×5×5 k-mesh, bands at 4 k-points): 5 s on 4 vCPUs (Intel Xeon 6975P-C).", "Our DFT code, r²SCAN DFPT Γ-point phonons, permittivity and Born charges with their ground state (8 atoms, 5×5×5 k-mesh, further k-points of its own for the field's response): 43 s on 4 vCPUs (AMD EPYC 9R45).", "pydefect, finite-size charge corrections, 29 runs: 2 to 3 s each on 4 vCPUs, summing to 76 s.", "Its runs, timed or not, include those on the perfect crystal, and the semilocal search for the defect's structures."]}}